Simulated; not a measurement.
{"pair": "He–Sr", "atomic_numbers": [2, 38], "series": ["Short-range repulsion between He and another atom", "Short-range repulsion between Sr and another atom"], "about": "The energy of two neutral atoms as they're pushed together, over that of the separate atoms in the same method. It sets how an ion scatters and slows in plasma etching, sputtering and implantation. Each value is that of the lowest electronic state found with the nuclei at rest. A real collision can be too fast to stay in that state, and can eject electrons, and in a solid the neighbours change the last few eV.", "method": "All-electron calculations in PySCF, spin-unrestricted, with scalar relativity (spin-free X2C), Gaussian nuclei, density fitting and no spin–orbit coupling. The basis is Dyall's uncontracted all-electron triple-zeta one, to which we added even-tempered diffuse functions, and d and f functions in its gaps. It has no counterpoise correction. Of the functionals, r²SCAN is the main one, and only ωB97M-V has a term for dispersion.", "search": "At each distance r²SCAN searched the spins and the numbers of filled σ, π, δ and φ orbitals, in the like double-zeta basis, with real orbitals and the symmetry C2v. It moved one electron at a time, tried the neighbouring distances' configurations and orbitals, and tried opposite spins on the two atoms. The other methods ranked up to twelve of its configurations within 2 eV of its lowest, in that basis. Its own lowest few and each of theirs were then run in the triple-zeta basis, where each method gives its lowest. They all start from r²SCAN's orbitals, so they can miss a state that it puts higher or lacks, as where Hartree–Fock would part the two spins further, or slide into another of the same symmetry. No solution's stability was tested, so one may be a saddle point, and too high. For each free atom, up to eight within 2 eV were run in every method. A d-block atom was also run from every high-spin filling of its s and d orbitals, and of their hybrids. Under about 100 eV, Hartree–Fock then made a like search of its own for the pair, and gives the lower of its two results. MP2 and CCSD(T) weren't run on that search's states.", "correlated_methods": "CCSD(T) is unrestricted MP2 in the triple-zeta basis, plus the difference between CCSD(T) and MP2 in the double-zeta one, without its highest empty orbitals. For the pair it's the lowest over the configurations that are lowest in r²SCAN, ωB97M-V or MP2. A run with an amplitude over 0.6 has broken down, and isn't counted, for the pair or for an atom. CCSD(T) also needs the same Hartree–Fock determinant in both bases. So under 100 eV it isn't given where a jump in the difference between their MP2 correlation energies suggests otherwise, as at about 0.2% of points. MP2 and CCSD(T) correlate the outer 30 of the 40 electrons, and are given only at distances where a gap still lies between those and the rest. In MP2 tests of four heavy pairs that freeze shallow shells, that raised the repulsion by up to 4% at 20 to 110 eV, and by up to 16% at a few eV.", "formulas": "ZBL, Kr–C and Molière aren't calculations of this pair. They're the general screened Coulomb formulas that simulators of sputtering and implantation use, with the last two on Firsov's screening length, as in SDTrimSP's manual (Mutzke et al., report IPP 2019-02).", "numerical_checks": "A sample of 89 pairs was searched again, about twice as widely. Atoms with open d shells are the hardest to search, and there is one such atom in 39 of those pairs, and two in 14. Of the sample's 1845 distances, the second search was over 0.05 eV lower at 5 (at worst by 0.08 eV, for Mg–La at 2.2 Å, or 4% of its energy of 2.11 eV), and the first at 4 (at worst by 0.12 eV, for Br–Zr at 2 Å, or 7.1% of its energy of -1.67 eV). At 24 test geometries of 12 pairs, a much finer grid, exact integrals on the same density, and dropping fewer nearly dependent functions each moved r²SCAN's repulsion by at most 0.004 eV, and at most 0.7%.", "lab_check": "This sort of pair hasn't been checked against measurements, which we have only for pairs of noble gases. Pairs of noble gases missed our check against 26 curves of 14 pairs, which were fitted to the scattering of fast beams between 1954 and 1974, and mostly come from one review (Leonas, Sov. Phys. Usp. 15, 266 (1973)). At the middles of those curves, from 0.4 to 78 eV, r²SCAN's closest approach is off by a mean 5.4% (the mark was 5%, the signed mean is +3.7% and the worst 13%), CCSD(T)'s by 5.4% and the ZBL formula's by 9.7%. In its changes between pairs, of a mean 0.61 Å, r²SCAN is off by 21% (the mark was a third), with the right sign in 219 of the 222 over 0.1 Å.", "free_atoms_in_r²SCAN": {"He": {"spin": 0, "highest_filled_level_eV": -16.54}, "Sr": {"spin": 0, "highest_filled_level_eV": -3.58}}, "energies_eV": [{"distance_Å": 0.07, "r²SCAN": 9115.5, "LDA": 9114.8, "PBE0": 9115.5, "ωB97M-V": 9116.6, "Hartree–Fock": 9117.5, "MP2": 9116.7, "CCSD(T)": 9116.5, "ZBL": 9369.6, "Kr–C": 9409.3, "Molière": 8957.3}, {"distance_Å": 0.1, "r²SCAN": 5342.0, "LDA": 5340.3, "PBE0": 5341.6, "ωB97M-V": 5342.4, "Hartree–Fock": 5344.0, "MP2": 5342.6, "CCSD(T)": 5342.4, "ZBL": 5493.3, "Kr–C": 5487.2, "Molière": 5240.1}, {"distance_Å": 0.125, "r²SCAN": 3713.9, "LDA": 3712.1, "PBE0": 3713.5, "ωB97M-V": 3714.3, "Hartree–Fock": 3715.9, "MP2": 3714.3, "CCSD(T)": 3714.1, "ZBL": 3833.7, "Kr–C": 3816.9, "Molière": 3651.9}, {"distance_Å": 0.15, "r²SCAN": 2695.5, "LDA": 2694.0, "PBE0": 2695.2, "ωB97M-V": 2695.9, "Hartree–Fock": 2697.3, "MP2": 2695.9, "CCSD(T)": 2695.6, "ZBL": 2807.7, "Kr–C": 2791.2, "Molière": 2674.5}, {"distance_Å": 0.2, "r²SCAN": 1556.1, "LDA": 1555.0, "PBE0": 1555.9, "ωB97M-V": 1556.6, "Hartree–Fock": 1557.8, "MP2": 1556.4, "CCSD(T)": 1556.3, "ZBL": 1653.0, "Kr–C": 1647.2, "Molière": 1585.5}, {"distance_Å": 0.25, "r²SCAN": 992.4, "LDA": 991.1, "PBE0": 992.3, "ωB97M-V": 992.9, "Hartree–Fock": 994.3, "MP2": 992.8, "CCSD(T)": 992.7, "ZBL": 1054.8, "Kr–C": 1059.0, "Molière": 1029.7}, {"distance_Å": 0.3, "r²SCAN": 683.7, "LDA": 682.1, "PBE0": 683.6, "ωB97M-V": 684.4, "Hartree–Fock": 686.1, "MP2": 684.3, "CCSD(T)": 684.3, "ZBL": 710.1, "Kr–C": 719.6, "Molière": 711.9}, {"distance_Å": 0.35, "r²SCAN": 495.6, "LDA": 493.7, "PBE0": 495.6, "ωB97M-V": 496.3, "Hartree–Fock": 498.5, "MP2": 496.3, "CCSD(T)": 496.5, "ZBL": 497.0, "Kr–C": 508.5, "Molière": 515.0}, {"distance_Å": 0.4, "r²SCAN": 368.5, "LDA": 366.7, "PBE0": 368.6, "ωB97M-V": 369.2, "Hartree–Fock": 371.5, "MP2": 369.3, "CCSD(T)": 369.3, "ZBL": 358.6, "Kr–C": 369.8, "Molière": 385.3}, {"distance_Å": 0.45, "r²SCAN": 277.2, "LDA": 275.6, "PBE0": 277.2, "ωB97M-V": 277.5, "Hartree–Fock": 279.6, "MP2": 277.7, "CCSD(T)": 277.7, "ZBL": 265.1, "Kr–C": 275.2, "Molière": 295.7}, {"distance_Å": 0.5, "r²SCAN": 210.4, "LDA": 208.9, "PBE0": 210.3, "ωB97M-V": 210.5, "Hartree–Fock": 212.2, "MP2": 210.6, "CCSD(T)": 210.6, "ZBL": 200.1, "Kr–C": 208.7, "Molière": 231.3}, {"distance_Å": 0.6, "r²SCAN": 125.2, "LDA": 124.0, "PBE0": 125.1, "ωB97M-V": 125.2, "Hartree–Fock": 126.6, "MP2": 125.3, "CCSD(T)": 125.2, "ZBL": 119.6, "Kr–C": 125.4, "Molière": 147.6}, {"distance_Å": 0.7, "r²SCAN": 78.6, "LDA": 77.57, "PBE0": 78.48, "ωB97M-V": 78.61, "Hartree–Fock": 79.73, "MP2": 78.72, "CCSD(T)": 78.64, "ZBL": 75.23, "Kr–C": 78.98, "Molière": 97.92}, {"distance_Å": 0.8, "r²SCAN": 51.98, "LDA": 51.0, "PBE0": 51.86, "ωB97M-V": 52.01, "Hartree–Fock": 53.09, "MP2": 52.15, "CCSD(T)": 52.09, "ZBL": 49.14, "Kr–C": 51.61, "Molière": 66.62}, {"distance_Å": 0.9, "r²SCAN": 35.74, "LDA": 34.81, "PBE0": 35.63, "ωB97M-V": 35.8, "Hartree–Fock": 36.85, "MP2": 35.98, "CCSD(T)": 35.94, "ZBL": 33.05, "Kr–C": 34.72, "Molière": 46.15}, {"distance_Å": 1.0, "r²SCAN": 25.12, "LDA": 24.24, "PBE0": 25.01, "ωB97M-V": 25.21, "Hartree–Fock": 26.19, "MP2": 25.37, "CCSD(T)": 25.37, "ZBL": 22.76, "Kr–C": 23.91, "Molière": 32.41}, {"distance_Å": 1.1, "r²SCAN": 17.78, "LDA": 16.99, "PBE0": 17.68, "ωB97M-V": 17.89, "Hartree–Fock": 18.75, "MP2": 18.03, "CCSD(T)": 18.04, "ZBL": 15.97, "Kr–C": 16.78, "Molière": 23.0}, {"distance_Å": 1.2, "r²SCAN": 12.58, "LDA": 11.9, "PBE0": 12.5, "ωB97M-V": 12.69, "Hartree–Fock": 13.41, "MP2": 12.8, "CCSD(T)": 12.82, "ZBL": 11.39, "Kr–C": 11.96, "Molière": 16.47}, {"distance_Å": 1.3, "r²SCAN": 8.872, "LDA": 8.294, "PBE0": 8.807, "ωB97M-V": 8.977, "Hartree–Fock": 9.562, "MP2": 9.061, "CCSD(T)": 9.074, "ZBL": 8.242, "Kr–C": 8.633, "Molière": 11.87}, {"distance_Å": 1.4, "r²SCAN": 6.243, "LDA": 5.765, "PBE0": 6.199, "ωB97M-V": 6.343, "Hartree–Fock": 6.805, "MP2": 6.407, "CCSD(T)": 6.414, "ZBL": 6.038, "Kr–C": 6.294, "Molière": 8.609}, {"distance_Å": 1.5, "r²SCAN": 4.399, "LDA": 4.009, "PBE0": 4.374, "ωB97M-V": 4.491, "Hartree–Fock": 4.853, "MP2": 4.543, "CCSD(T)": 4.541, "ZBL": 4.474, "Kr–C": 4.627, "Molière": 6.276}, {"distance_Å": 1.6, "r²SCAN": 3.119, "LDA": 2.802, "PBE0": 3.109, "ωB97M-V": 3.203, "Hartree–Fock": 3.486, "MP2": 3.247, "CCSD(T)": 3.237, "ZBL": 3.35, "Kr–C": 3.425, "Molière": 4.596}, {"distance_Å": 1.8, "r²SCAN": 1.635, "LDA": 1.427, "PBE0": 1.645, "ωB97M-V": 1.704, "Hartree–Fock": 1.884, "MP2": 1.741, "CCSD(T)": 1.718, "ZBL": 1.934, "Kr–C": 1.907, "Molière": 2.492}, {"distance_Å": 2.0, "r²SCAN": 0.943, "LDA": 0.802, "PBE0": 0.96, "ωB97M-V": 0.996, "Hartree–Fock": 1.122, "MP2": 1.03, "CCSD(T)": 1.002, "ZBL": 1.155, "Kr–C": 1.08, "Molière": 1.369}, {"distance_Å": 2.2, "r²SCAN": 0.611, "LDA": 0.507, "PBE0": 0.624, "ωB97M-V": 0.648, "Hartree–Fock": 0.747, "MP2": 0.679, "CCSD(T)": 0.653, "ZBL": 0.711, "Kr–C": 0.619, "Molière": 0.759}, {"distance_Å": 2.4, "r²SCAN": 0.436, "LDA": 0.346, "PBE0": 0.439, "ωB97M-V": 0.455, "Hartree–Fock": 0.543, "MP2": 0.483, "CCSD(T)": 0.463, "ZBL": 0.449, "Kr–C": 0.359, "Molière": 0.425}, {"distance_Å": 2.6, "r²SCAN": 0.329, "LDA": 0.242, "PBE0": 0.319, "ωB97M-V": 0.33, "Hartree–Fock": 0.411, "MP2": 0.356, "CCSD(T)": 0.342, "ZBL": 0.29, "Kr–C": 0.209, "Molière": 0.239}, {"distance_Å": 2.8, "r²SCAN": 0.252, "LDA": 0.167, "PBE0": 0.232, "ωB97M-V": 0.238, "Hartree–Fock": 0.314, "MP2": 0.262, "CCSD(T)": 0.254, "ZBL": 0.191, "Kr–C": 0.123, "Molière": 0.135}, {"distance_Å": 3.0, "r²SCAN": 0.193, "LDA": 0.111, "PBE0": 0.165, "ωB97M-V": 0.168, "Hartree–Fock": 0.239, "MP2": 0.19, "CCSD(T)": 0.187, "ZBL": 0.128, "Kr–C": 0.073, "Molière": 0.077}, {"distance_Å": 3.25, "r²SCAN": 0.136, "LDA": 0.062, "PBE0": 0.105, "ωB97M-V": 0.104, "Hartree–Fock": 0.166, "MP2": 0.123, "CCSD(T)": 0.123, "ZBL": 0.078, "Kr–C": 0.038, "Molière": 0.038}, {"distance_Å": 3.5, "r²SCAN": 0.094, "LDA": 0.031, "PBE0": 0.063, "ωB97M-V": 0.062, "Hartree–Fock": 0.112, "MP2": 0.076, "CCSD(T)": 0.078, "ZBL": 0.049, "Kr–C": 0.02, "Molière": 0.019}, {"distance_Å": 3.75, "r²SCAN": 0.063, "LDA": 0.012, "PBE0": 0.036, "ωB97M-V": 0.034, "Hartree–Fock": 0.075, "MP2": 0.045, "CCSD(T)": 0.048, "ZBL": 0.031, "Kr–C": 0.01, "Molière": 0.01}], "closest_approach": {"about": "The turning point of a head-on collision with that energy in the centre-of-mass frame, by interpolating each method's energies.", "values": [{"energy_eV": 1, "distance_Å": {"r²SCAN": 1.976, "LDA": 1.919, "PBE0": 1.983, "ωB97M-V": 1.998, "Hartree–Fock": 2.052, "MP2": 2.013, "CCSD(T)": 2.001, "ZBL": 2.058, "Kr–C": 2.028, "Molière": 2.106}, "formulas'_errors_in_%_of_r²SCAN's_distance": {"ZBL": 4.1, "Kr–C": 2.6, "Molière": 6.6}, "of_the_methods_but_Hartree–Fock": {"spread_in_%_of_r²SCAN's_distance": 4.8, "against_ZBL": "all stop the atoms closer together"}}, {"energy_eV": 3, "distance_Å": {"r²SCAN": 1.612, "LDA": 1.581, "PBE0": 1.611, "ωB97M-V": 1.62, "Hartree–Fock": 1.647, "MP2": 1.624, "CCSD(T)": 1.623, "ZBL": 1.639, "Kr–C": 1.645, "Molière": 1.739}, "formulas'_errors_in_%_of_r²SCAN's_distance": {"ZBL": 1.7, "Kr–C": 2.1, "Molière": 7.9}, "of_the_methods_but_Hartree–Fock": {"spread_in_%_of_r²SCAN's_distance": 2.7, "against_ZBL": "all stop the atoms closer together"}}, {"energy_eV": 10, "distance_Å": {"r²SCAN": 1.266, "LDA": 1.248, "PBE0": 1.264, "ωB97M-V": 1.269, "Hartree–Fock": 1.287, "MP2": 1.271, "CCSD(T)": 1.272, "ZBL": 1.24, "Kr–C": 1.255, "Molière": 1.353}, "formulas'_errors_in_%_of_r²SCAN's_distance": {"ZBL": -2.1, "Kr–C": -0.9, "Molière": 6.9}, "of_the_methods_but_Hartree–Fock": {"spread_in_%_of_r²SCAN's_distance": 1.9, "against_ZBL": "all stop the atoms farther apart"}}, {"energy_eV": 30, "distance_Å": {"r²SCAN": 0.949, "LDA": 0.941, "PBE0": 0.948, "ωB97M-V": 0.95, "Hartree–Fock": 0.96, "MP2": 0.952, "CCSD(T)": 0.951, "ZBL": 0.925, "Kr–C": 0.939, "Molière": 1.022}, "formulas'_errors_in_%_of_r²SCAN's_distance": {"ZBL": -2.5, "Kr–C": -1.1, "Molière": 7.7}, "of_the_methods_but_Hartree–Fock": {"spread_in_%_of_r²SCAN's_distance": 1.1, "against_ZBL": "all stop the atoms farther apart"}}, {"energy_eV": 100, "distance_Å": {"r²SCAN": 0.647, "LDA": 0.645, "PBE0": 0.647, "ωB97M-V": 0.647, "Hartree–Fock": 0.649, "MP2": 0.647, "CCSD(T)": 0.647, "ZBL": 0.638, "Kr–C": 0.648, "Molière": 0.695}, "formulas'_errors_in_%_of_r²SCAN's_distance": {"ZBL": -1.4, "Kr–C": 0.1, "Molière": 7.4}, "of_the_methods_but_Hartree–Fock": {"spread_in_%_of_r²SCAN's_distance": 0.4, "against_ZBL": "all stop the atoms farther apart"}}, {"energy_eV": 300, "distance_Å": {"r²SCAN": 0.4359, "LDA": 0.435, "PBE0": 0.436, "ωB97M-V": 0.4362, "Hartree–Fock": 0.4374, "MP2": 0.4363, "CCSD(T)": 0.4363, "ZBL": 0.4291, "Kr–C": 0.4351, "Molière": 0.4472}, "formulas'_errors_in_%_of_r²SCAN's_distance": {"ZBL": -1.6, "Kr–C": -0.2, "Molière": 2.6}, "of_the_methods_but_Hartree–Fock": {"spread_in_%_of_r²SCAN's_distance": 0.3, "against_ZBL": "all stop the atoms farther apart"}}, {"energy_eV": 1000, "distance_Å": {"r²SCAN": 0.2491, "LDA": 0.2489, "PBE0": 0.249, "ωB97M-V": 0.2491, "Hartree–Fock": 0.2493, "MP2": 0.2491, "CCSD(T)": 0.2491, "ZBL": 0.2564, "Kr–C": 0.257, "Molière": 0.2537}, "formulas'_errors_in_%_of_r²SCAN's_distance": {"ZBL": 3.0, "Kr–C": 3.2, "Molière": 1.9}, "of_the_methods_but_Hartree–Fock": {"spread_in_%_of_r²SCAN's_distance": 0.1, "against_ZBL": "all stop the atoms closer together"}}, {"energy_eV": 3000, "distance_Å": {"r²SCAN": 0.1414, "LDA": 0.1413, "PBE0": 0.1413, "ωB97M-V": 0.1414, "Hartree–Fock": 0.1414, "MP2": 0.1414, "CCSD(T)": 0.1414, "ZBL": 0.1444, "Kr–C": 0.1439, "Molière": 0.1404}, "formulas'_errors_in_%_of_r²SCAN's_distance": {"ZBL": 2.2, "Kr–C": 1.8, "Molière": -0.7}, "of_the_methods_but_Hartree–Fock": {"spread_in_%_of_r²SCAN's_distance": 0.0, "against_ZBL": "all stop the atoms closer together"}}]}, "momentum_transfer_cross_section": {"about": "The classical scattering integral of 1 − cos θ over the impact area, at that energy in the centre-of-mass frame, by our own quadrature. A calculated curve counts only where it's positive, so the pair's attraction is left out. The nuclear stopping is the energy that the moving atom loses to one at rest, integrated over the impact area, and so is that area times half its loss in a head-on collision. It's for the elements' mean masses, and leaves out electronic stopping.", "values": [{"energy_eV": 100, "area_Å²": {"r²SCAN": 1.7, "LDA": 1.69, "PBE0": 1.7, "ωB97M-V": 1.7, "Hartree–Fock": 1.72, "MP2": 1.71, "CCSD(T)": 1.7, "ZBL": 1.64, "Kr–C": 1.69, "Molière": 1.99}, "formulas'_errors_in_%_of_r²SCAN's_area": {"ZBL": -3.6, "Kr–C": -0.6, "Molière": 16.9}, "nuclear_stopping": {"He on Sr": {"energy_in_the_laboratory_eV": 105, "eV_Å²": {"r²SCAN": 14.9, "ZBL": 14.3}}, "Sr on He": {"energy_in_the_laboratory_eV": 2289, "eV_Å²": {"r²SCAN": 326.0, "ZBL": 314.0}}}}, {"energy_eV": 300, "area_Å²": {"r²SCAN": 0.81, "LDA": 0.806, "PBE0": 0.81, "ωB97M-V": 0.81, "Hartree–Fock": 0.815, "MP2": 0.811, "CCSD(T)": 0.81, "ZBL": 0.782, "Kr–C": 0.807, "Molière": 0.894}, "formulas'_errors_in_%_of_r²SCAN's_area": {"ZBL": -3.4, "Kr–C": -0.3, "Molière": 10.3}, "nuclear_stopping": {"He on Sr": {"energy_in_the_laboratory_eV": 314, "eV_Å²": {"r²SCAN": 21.2, "ZBL": 20.5}}, "Sr on He": {"energy_in_the_laboratory_eV": 6867, "eV_Å²": {"r²SCAN": 465.0, "ZBL": 449.0}}}}, {"energy_eV": 1000, "area_Å²": {"r²SCAN": 0.299, "LDA": 0.298, "PBE0": 0.299, "ωB97M-V": 0.299, "Hartree–Fock": 0.3, "MP2": 0.299, "CCSD(T)": 0.299, "ZBL": 0.303, "Kr–C": 0.308, "Molière": 0.312}, "formulas'_errors_in_%_of_r²SCAN's_area": {"ZBL": 1.5, "Kr–C": 3.2, "Molière": 4.5}, "nuclear_stopping": {"He on Sr": {"energy_in_the_laboratory_eV": 1046, "eV_Å²": {"r²SCAN": 26.1, "ZBL": 26.5}}, "Sr on He": {"energy_in_the_laboratory_eV": 22891, "eV_Å²": {"r²SCAN": 571.0, "ZBL": 580.0}}}}, {"energy_eV": 3000, "area_Å²": {"r²SCAN": 0.103, "LDA": 0.103, "PBE0": 0.103, "ωB97M-V": 0.103, "Hartree–Fock": 0.103, "MP2": 0.103, "CCSD(T)": 0.103, "ZBL": 0.108, "Kr–C": 0.108, "Molière": 0.104}, "formulas'_errors_in_%_of_r²SCAN's_area": {"ZBL": 5.1, "Kr–C": 5.1, "Molière": 1.5}, "nuclear_stopping": {"He on Sr": {"energy_in_the_laboratory_eV": 3137, "eV_Å²": {"r²SCAN": 26.9, "ZBL": 28.3}}, "Sr on He": {"energy_in_the_laboratory_eV": 68672, "eV_Å²": {"r²SCAN": 589.0, "ZBL": 619.0}}}}]}, "electronic_states": {"about": "In r²SCAN. The screening is the energy as a share of the bare nuclei's repulsion. The spin is the excess of electrons with one spin over those with the other, or 2S. Where S² is well over S(S + 1), the determinant mixes several spin states, and its spin needn't be the true ground state's. Other methods' spins are given where their lowest configuration's differs. A dipole is positive if the second atom's end is. The next configuration's energy is over the lowest's, and is given only where one that was run lies within 1 eV. It has to differ in its numbers of σ, π, δ or φ electrons, or of doubly filled orbitals.", "values": [{"distance_Å": 0.07, "screening": 0.583, "electrons": "18 σ, 17 π, 5 δ", "spin": 4, "S²": 6.0, "highest_filled_level_eV": -3.21, "dipole_D": 0.39, "spin_in_other_methods": {"ωB97M-V": 2, "MP2": 2, "CCSD(T)": 2}, "next_configuration_eV": 0.24, "starts_tried": 21}, {"distance_Å": 0.1, "screening": 0.488, "electrons": "18 σ, 17 π, 5 δ", "spin": 4, "S²": 6.0, "highest_filled_level_eV": -3.09, "dipole_D": 0.1, "spin_in_other_methods": {"LDA": 2, "PBE0": 2, "ωB97M-V": 0, "MP2": 0, "CCSD(T)": 0}, "next_configuration_eV": 0.03, "starts_tried": 24}, {"distance_Å": 0.125, "screening": 0.424, "electrons": "19 σ, 17 π, 4 δ", "spin": 2, "S²": 2.08, "highest_filled_level_eV": -3.55, "dipole_D": 0.27, "spin_in_other_methods": {"ωB97M-V": 0, "Hartree–Fock": 0, "MP2": 0, "CCSD(T)": 0}, "next_configuration_eV": 0.32, "starts_tried": 25}, {"distance_Å": 0.15, "screening": 0.369, "electrons": "19 σ, 17 π, 4 δ", "spin": 2, "S²": 2.01, "highest_filled_level_eV": -3.54, "dipole_D": 0.25, "spin_in_other_methods": {"ωB97M-V": 0, "MP2": 0, "CCSD(T)": 0}, "next_configuration_eV": 0.43, "starts_tried": 16}, {"distance_Å": 0.2, "screening": 0.284, "electrons": "19 σ, 17 π, 4 δ", "spin": 2, "S²": 2.02, "highest_filled_level_eV": -3.74, "dipole_D": 0.35, "next_configuration_eV": 0.32, "starts_tried": 21}, {"distance_Å": 0.25, "screening": 0.227, "electrons": "19 σ, 17 π, 4 δ", "spin": 2, "S²": 2.12, "highest_filled_level_eV": -3.89, "dipole_D": 0.45, "next_configuration_eV": 0.15, "starts_tried": 21}, {"distance_Å": 0.3, "screening": 0.187, "electrons": "19 σ, 17 π, 4 δ", "spin": 2, "S²": 2.02, "highest_filled_level_eV": -3.9, "dipole_D": 0.64, "next_configuration_eV": 0.15, "starts_tried": 20}, {"distance_Å": 0.35, "screening": 0.158, "electrons": "19 σ, 17 π, 4 δ", "spin": 2, "S²": 2.02, "highest_filled_level_eV": -3.57, "dipole_D": 0.55, "next_configuration_eV": 0.38, "starts_tried": 17}, {"distance_Å": 0.4, "screening": 0.135, "electrons": "19 σ, 17 π, 4 δ", "spin": 2, "S²": 2.02, "highest_filled_level_eV": -3.13, "dipole_D": 0.33, "spin_in_other_methods": {"ωB97M-V": 0, "Hartree–Fock": 0, "MP2": 0, "CCSD(T)": 0}, "next_configuration_eV": 0.45, "starts_tried": 18}, {"distance_Å": 0.45, "screening": 0.114, "electrons": "19 σ, 17 π, 4 δ", "spin": 2, "S²": 2.02, "highest_filled_level_eV": -2.8, "dipole_D": 0.23, "spin_in_other_methods": {"LDA": 0, "PBE0": 0, "ωB97M-V": 0, "Hartree–Fock": 0, "MP2": 0, "CCSD(T)": 0}, "next_configuration_eV": 0.21, "starts_tried": 16}, {"distance_Å": 0.5, "screening": 0.0961, "electrons": "19 σ, 17 π, 4 δ", "spin": 2, "S²": 2.01, "highest_filled_level_eV": -2.6, "dipole_D": 0.33, "spin_in_other_methods": {"LDA": 0, "PBE0": 0, "ωB97M-V": 0, "Hartree–Fock": 0, "MP2": 0, "CCSD(T)": 0}, "next_configuration_eV": 0.03, "starts_tried": 14}, {"distance_Å": 0.6, "screening": 0.0686, "electrons": "20 σ, 16 π, 4 δ", "spin": 0, "S²": 0.0, "highest_filled_level_eV": -3.69, "dipole_D": 1.44, "next_configuration_eV": 0.27, "starts_tried": 14}, {"distance_Å": 0.7, "screening": 0.0503, "electrons": "20 σ, 16 π, 4 δ", "spin": 0, "S²": 0.0, "highest_filled_level_eV": -3.8, "dipole_D": 2.16, "next_configuration_eV": 0.58, "starts_tried": 12}, {"distance_Å": 0.8, "screening": 0.038, "electrons": "20 σ, 16 π, 4 δ", "spin": 0, "S²": 0.0, "highest_filled_level_eV": -3.81, "dipole_D": 2.71, "next_configuration_eV": 0.82, "starts_tried": 12}, {"distance_Å": 0.9, "screening": 0.0294, "electrons": "20 σ, 16 π, 4 δ", "spin": 0, "S²": 0.0, "highest_filled_level_eV": -3.73, "dipole_D": 2.94, "next_configuration_eV": 0.92, "starts_tried": 12}, {"distance_Å": 1.0, "screening": 0.0229, "electrons": "20 σ, 16 π, 4 δ", "spin": 0, "S²": 0.0, "highest_filled_level_eV": -3.62, "dipole_D": 2.75, "next_configuration_eV": 0.93, "starts_tried": 12}, {"distance_Å": 1.1, "screening": 0.0179, "electrons": "20 σ, 16 π, 4 δ", "spin": 0, "S²": 0.0, "highest_filled_level_eV": -3.52, "dipole_D": 2.24, "next_configuration_eV": 0.92, "starts_tried": 12}, {"distance_Å": 1.2, "screening": 0.0138, "electrons": "20 σ, 16 π, 4 δ", "spin": 0, "S²": 0.0, "highest_filled_level_eV": -3.44, "dipole_D": 1.54, "next_configuration_eV": 0.9, "starts_tried": 12}, {"distance_Å": 1.3, "screening": 0.0105, "electrons": "20 σ, 16 π, 4 δ", "spin": 0, "S²": 0.0, "highest_filled_level_eV": -3.38, "dipole_D": 0.8, "next_configuration_eV": 0.88, "starts_tried": 12}, {"distance_Å": 1.4, "screening": 0.00799, "electrons": "20 σ, 16 π, 4 δ", "spin": 0, "S²": 0.0, "highest_filled_level_eV": -3.33, "dipole_D": 0.09, "next_configuration_eV": 0.87, "starts_tried": 12}, {"distance_Å": 1.5, "screening": 0.00603, "electrons": "20 σ, 16 π, 4 δ", "spin": 0, "S²": 0.0, "highest_filled_level_eV": -3.29, "dipole_D": -0.54, "next_configuration_eV": 0.87, "starts_tried": 12}, {"distance_Å": 1.6, "screening": 0.00456, "electrons": "20 σ, 16 π, 4 δ", "spin": 0, "S²": 0.0, "highest_filled_level_eV": -3.27, "dipole_D": -1.08, "next_configuration_eV": 0.88, "starts_tried": 12}, {"distance_Å": 1.8, "screening": 0.00269, "electrons": "20 σ, 16 π, 4 δ", "spin": 0, "S²": 0.0, "highest_filled_level_eV": -3.24, "dipole_D": -1.85, "next_configuration_eV": 0.91, "starts_tried": 12}, {"distance_Å": 2.0, "screening": 0.00172, "electrons": "20 σ, 16 π, 4 δ", "spin": 0, "S²": 0.0, "highest_filled_level_eV": -3.24, "dipole_D": -2.26, "starts_tried": 12}, {"distance_Å": 2.2, "screening": 0.00123, "electrons": "20 σ, 16 π, 4 δ", "spin": 0, "S²": 0.0, "highest_filled_level_eV": -3.27, "dipole_D": -2.37, "starts_tried": 12}, {"distance_Å": 2.4, "screening": 0.000957, "electrons": "20 σ, 16 π, 4 δ", "spin": 0, "S²": 0.0, "highest_filled_level_eV": -3.3, "dipole_D": -2.29, "starts_tried": 12}, {"distance_Å": 2.6, "screening": 0.000781, "electrons": "20 σ, 16 π, 4 δ", "spin": 0, "S²": 0.0, "highest_filled_level_eV": -3.34, "dipole_D": -2.07, "starts_tried": 12}, {"distance_Å": 2.8, "screening": 0.000646, "electrons": "20 σ, 16 π, 4 δ", "spin": 0, "S²": 0.0, "highest_filled_level_eV": -3.38, "dipole_D": -1.79, "starts_tried": 12}, {"distance_Å": 3.0, "screening": 0.00053, "electrons": "20 σ, 16 π, 4 δ", "spin": 0, "S²": 0.0, "highest_filled_level_eV": -3.42, "dipole_D": -1.49, "starts_tried": 12}, {"distance_Å": 3.25, "screening": 0.000405, "electrons": "20 σ, 16 π, 4 δ", "spin": 0, "S²": 0.0, "highest_filled_level_eV": -3.46, "dipole_D": -1.14, "starts_tried": 12}, {"distance_Å": 3.5, "screening": 0.000301, "electrons": "20 σ, 16 π, 4 δ", "spin": 0, "S²": 0.0, "highest_filled_level_eV": -3.49, "dipole_D": -0.83, "starts_tried": 12}, {"distance_Å": 3.75, "screening": 0.000217, "electrons": "20 σ, 16 π, 4 δ", "spin": 0, "S²": 0.0, "highest_filled_level_eV": -3.52, "dipole_D": -0.59, "starts_tried": 12}]}, "convergence_with_the_basis": [{"distance_Å": 0.15, "r²SCAN_eV": {"double_zeta": 2699.9, "triple_zeta": 2695.5, "quadruple_zeta": 2694.7}, "triple_over_quadruple_in_%": 0.0}, {"distance_Å": 0.45, "r²SCAN_eV": {"double_zeta": 278.2, "triple_zeta": 277.2, "quadruple_zeta": 276.8}, "triple_over_quadruple_in_%": 0.1}, {"distance_Å": 1.0, "r²SCAN_eV": {"double_zeta": 25.3, "triple_zeta": 25.12, "quadruple_zeta": 25.08}, "triple_over_quadruple_in_%": 0.1}, {"distance_Å": 1.6, "r²SCAN_eV": {"double_zeta": 3.131, "triple_zeta": 3.119, "quadruple_zeta": 3.113}, "triple_over_quadruple_in_%": 0.2}], "against_VASP": {"about": "How close VASP's PAW files can come. These are other runs than those above: r²SCAN without spin and with Fermi smearing of 0.3 eV, for the pair and its atoms, so that both codes treat spin and occupations alike. The values are free energies. VASP had its PBE-made files, a cubic box of 11 Å and the stated cutoff. Its error is against PySCF with all electrons, and includes those of its frozen cores, its overlapping spheres, its cutoff and its box, and that of PySCF's basis. The box's reached 3.5% in tests with Cs, at 3 eV. VASP's error is given as a percentage only where the all-electron repulsion is over 3 eV. A null is a run that didn't converge or finish, as VASP's may not where its spheres overlap far.", "values": [{"distance_Å": 0.5, "all_electrons_eV": 210.2, "VASP_eV": {"He and Sr_sv at 400 eV": 175.5, "He_GW and Sr_sv_GW at 900 eV": 197.4}, "error_in_%": {"He and Sr_sv at 400 eV": -16.5, "He_GW and Sr_sv_GW at 900 eV": -6.1}}, {"distance_Å": 0.6, "all_electrons_eV": 125.1, "VASP_eV": {"He and Sr_sv at 400 eV": 125.6, "He_GW and Sr_sv_GW at 900 eV": 129.0}, "error_in_%": {"He and Sr_sv at 400 eV": 0.4, "He_GW and Sr_sv_GW at 900 eV": 3.1}}, {"distance_Å": 0.7, "all_electrons_eV": 78.54, "VASP_eV": {"He and Sr_sv at 400 eV": 91.18, "He_GW and Sr_sv_GW at 900 eV": 85.14}, "error_in_%": {"He and Sr_sv at 400 eV": 16.1, "He_GW and Sr_sv_GW at 900 eV": 8.4}}, {"distance_Å": 0.8, "all_electrons_eV": 51.95, "VASP_eV": {"He and Sr_sv at 400 eV": 64.47, "He_GW and Sr_sv_GW at 900 eV": 57.04}, "error_in_%": {"He and Sr_sv at 400 eV": 24.1, "He_GW and Sr_sv_GW at 900 eV": 9.8}}, {"distance_Å": 0.9, "all_electrons_eV": 35.73, "VASP_eV": {"He and Sr_sv at 400 eV": 44.41, "He_GW and Sr_sv_GW at 900 eV": 38.76}, "error_in_%": {"He and Sr_sv at 400 eV": 24.3, "He_GW and Sr_sv_GW at 900 eV": 8.5}}, {"distance_Å": 1.0, "all_electrons_eV": 25.1, "VASP_eV": {"He and Sr_sv at 400 eV": 29.99, "He_GW and Sr_sv_GW at 900 eV": 26.51}, "error_in_%": {"He and Sr_sv at 400 eV": 19.5, "He_GW and Sr_sv_GW at 900 eV": 5.7}}, {"distance_Å": 1.1, "all_electrons_eV": 17.76, "VASP_eV": {"He and Sr_sv at 400 eV": 20.09, "He_GW and Sr_sv_GW at 900 eV": 18.2}, "error_in_%": {"He and Sr_sv at 400 eV": 13.2, "He_GW and Sr_sv_GW at 900 eV": 2.5}}, {"distance_Å": 1.2, "all_electrons_eV": 12.55, "VASP_eV": {"He and Sr_sv at 400 eV": 13.56, "He_GW and Sr_sv_GW at 900 eV": 12.58}, "error_in_%": {"He and Sr_sv at 400 eV": 8.1, "He_GW and Sr_sv_GW at 900 eV": 0.3}}, {"distance_Å": 1.3, "all_electrons_eV": 8.829, "VASP_eV": {"He and Sr_sv at 400 eV": 9.279, "He_GW and Sr_sv_GW at 900 eV": 8.777}, "error_in_%": {"He and Sr_sv at 400 eV": 5.1, "He_GW and Sr_sv_GW at 900 eV": -0.6}}, {"distance_Å": 1.4, "all_electrons_eV": 6.193, "VASP_eV": {"He and Sr_sv at 400 eV": 6.421, "He_GW and Sr_sv_GW at 900 eV": 6.161}, "error_in_%": {"He and Sr_sv at 400 eV": 3.7, "He_GW and Sr_sv_GW at 900 eV": -0.5}}, {"distance_Å": 1.5, "all_electrons_eV": 4.345, "VASP_eV": {"He and Sr_sv at 400 eV": 4.471, "He_GW and Sr_sv_GW at 900 eV": 4.337}, "error_in_%": {"He and Sr_sv at 400 eV": 2.9, "He_GW and Sr_sv_GW at 900 eV": -0.2}}, {"distance_Å": 1.6, "all_electrons_eV": 3.063, "VASP_eV": {"He and Sr_sv at 400 eV": 3.133, "He_GW and Sr_sv_GW at 900 eV": 3.063}, "error_in_%": {"He and Sr_sv at 400 eV": 2.3, "He_GW and Sr_sv_GW at 900 eV": 0.0}}]}, "run_times": ["a free atom's levels in PySCF, in r²SCAN and then Hartree–Fock, to choose its frozen core, 2 runs (1 atoms): 2 to 3 s each on 16 vCPUs (AMD EPYC).", "all-electron runs of a free atom in PySCF: a search of its configurations in r²SCAN, and then LDA, PBE0, ωB97M-V, Hartree–Fock, MP2 and CCSD(T), 2 runs (1 atoms): 6 to 61 s each on 16 vCPUs (AMD EPYC).", "all-electron runs of the pair at each distance in PySCF: a search of its configurations in r²SCAN, and then LDA, PBE0, ωB97M-V, Hartree–Fock, MP2 and CCSD(T) (2 atoms): 2,357 s on 16 vCPUs (AMD EPYC).", "a search of the pair's configurations, in all-electron Hartree–Fock in PySCF (2 atoms): 169 s on 16 vCPUs (AMD EPYC).", "all-electron r²SCAN single points without spin in PySCF, of the pair and its atoms (2 atoms): 27 s on 16 vCPUs (AMD EPYC)."]}